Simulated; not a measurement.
{"formula": "LaNi2Ga5", "space_group": "Immm", "property": "electric field gradients and quadrupole couplings", "method": {"name": "r²SCAN", "program": "our DFT code", "known_error": "In our tests on 74 crystals, 83 quadrupole couplings of various elements lay typically 10% from the measured ones, and within 25% four times in five, though small ones can be far off."}, "notes": ["The gradients are for atoms at rest. Vzz is the tensor's principal value of largest size. A coupling is the size of eQVzz/h, for the isotope's tabulated quadrupole moment Q (Stone, IAEA, INDC(NDS)-0833, 2021). A site's number counts its element's sites in the structure's order.", "The gradient at Ni is less sure than the known error says. In our repeats of gradients over 0.3 × 10²¹ V/m² that passed our other checks, our DFT code's and VASP's sizes differed by over a quarter at 17 of 48 sites of Ni and 12 of 44 of Ir, against 4% of all others."], "caution": "Some of these results are doubtful; see the notes after them.", "values": {"sites": {"La": {"Vzz_1e21_V_per_m2": 9.74, "asymmetry": 0.19, "isotope": "139La", "quadrupole_coupling_size_MHz": 48.5, "highest_NQR_line_MHz": 10.4}, "Ni": {"Vzz_1e21_V_per_m2": -0.8, "asymmetry": 0.47, "isotope": "61Ni", "quadrupole_coupling_size_MHz": 3.14, "highest_NQR_line_MHz": 1.63}, "Ga1": {"Vzz_1e21_V_per_m2": -13.3, "asymmetry": 0.21, "Vzz_axis": "along c (towards a neighbouring Ni)", "isotope": "69Ga", "quadrupole_coupling_size_MHz": 55.1, "highest_NQR_line_MHz": 27.8}, "Ga2": {"Vzz_1e21_V_per_m2": -6.09, "asymmetry": 0.89, "Vzz_axis": "towards a neighbouring Ga", "isotope": "69Ga", "quadrupole_coupling_size_MHz": 25.2, "highest_NQR_line_MHz": 14.2}}}, "structure": {"cell": {"a": 4.021, "b": 6.897, "c": 9.697}, "sites": [["La", "2a", 0, 0, 0], ["Ni", "4j", 0.5, 0, 0.2662], ["Ga", "2d", 0.5, 0, 0.5], ["Ga", "8l", 0, 0.1916, 0.3423]], "relaxed_in": "r²SCAN", "starting_structure": "a calculated one, made by putting other elements into a structure from the Materials Project or the Crystallography Open Database and relaxing it with the learned potential PET-OMat"}, "ground_state": {"method": "r²SCAN", "program": "our DFT code", "energy_above_hull_meV_per_atom": 7, "magnetic_order": "none"}, "notes_on_the_results": {"notes": ["By Löwdin's projections, Ga1's p orbital along the axis of Vzz holds 0.85 electrons, and the two across it 0.65 each on average; Ga2's p orbital along the axis of Vzz holds 0.82 electrons, and the two across it 0.71 each on average. These counts move charge from anions to cations, so they compare only between sites with like neighbours, and to about 0.03 electron. In our tests such counts followed large changes of a gradient, but not always those of about 10%.", "At La and Ni, a coarser mesh of k-points may change the gradient by up to a quarter, or by 0.04 × 10²¹ V/m² where it is small.", "Where the asymmetry is near 1, Vzz's sign and axis say little."]}, "run_times": {"this_property": ["Our DFT code, r²SCAN single point with electric field gradients, 2 runs (8 atoms): 14 s (1,536 k-points) and 21 s (2,880 k-points) on 16 vCPUs (AMD EPYC).", "Our DFT code, r²SCAN single point (8 atoms, 675 k-points): 32 s on 4 vCPUs (AMD EPYC).", "Together these used 11 vCPU-minutes."]}}